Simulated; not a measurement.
{"material": "Hf0.5Zr0.5O2 with Sr on 3.12% of the cation sites, compensating vacancies on 1.56% of the O sites and uncompensated vacancies on 1.56% of the O sites, stress-free", "wanted": "its permittivity, stiffness and piezoelectric constants", "series": ["Hf0.5Zr0.5O2 with 1 Sr on cation sites, 1 anion vacancy and n uncompensated anion vacancies, in a cell of 32 formula units, stress-free: the number n changes", "Hf0.5Zr0.5O2 with 1 X on cation sites, 1 anion vacancy and 1 uncompensated anion vacancy, in a cell of 32 formula units, stress-free: the element X changes", "Fluorite oxides with 1 Sr on cation sites, 1 anion vacancy and 1 uncompensated anion vacancy, in a cell of 32 formula units, stress-free: the host changes"], "method": "Plane-wave PAW DFT in our DFT code, at 0 K, in a neutral periodic cell of 32 formula units, Zr16Hf15SrO62, with a smooth cutoff centred at 570 eV (510 in HSE06). Structures were searched with the learned potential PET-MAD, and relaxed on the forces of r²SCAN+rVV10. The cations are in one fixed quasi-random arrangement. Vacancies and guest anions are on the lowest sites that a search of each stress-free phase found. The search for the tetragonal phase leans against forms in which Hf and Zr lose their eighth bond, so such a form can lie lower. The cell's edges are relaxed and its angles held, but for the monoclinic one. Values in r²SCAN, PBEsol, LDA and HSE06 are each relaxed again in that functional, on its own lattice. Gaps are between the last filled and the first empty level on four k-points that include Γ, after a search for lower electronic states. Optical permittivities and Born charges are by perturbation theory, on k-points that our DFT code refines. The ions' harmonic response, the stiffness and the Berry phases are by finite differences on the k-point (¼, ¼, ¼), and in HSE06 on those four points.", "definitions": "Permittivities are relative and at fixed strain, stiffnesses are at fixed field, and piezoelectric constants are the proper ones. All are those of one domain, with no part from moving walls, hopping defects or a change of phase. Axes 1, 2 and 3 are x, y and z, which lie along or near each cell's a, b and c. In the polar phase a is the long axis, and c points along the polarisation as counted from the fluorite structure. The tetragonal phase has a cell like the fluorite's, and its fourfold axis is that of its largest shift, which is usually a. d33f is along c, with the plane across it clamped. A mean is a third of the trace. The effective polar frequency is that at which one vibration with all the Born charges' strength would give the ions' part of the permittivity. The shifts are means along axis 3, for a field or a strain along it, and linearity is tested only there. Coordinations are Hoppe's effective ones.", "known_errors": ["Mean errors of r²SCAN+rVV10 against measurements at room temperature, with marks that were set beforehand: monoclinic and polar fluorites' static permittivity, 17% on 4 values (mark 25%); bulk yttria-stabilised zirconia's static permittivity, 21% on 4 values (mark 20%) and 44% on 1 change with doping, which misses; doped tetragonal and cubic films' static permittivity, 41% on 6 values (mark 25%), which misses; yttria-stabilised zirconia's optical permittivity, 9% on 1 value (mark 10%).", "For HfO2 and its alloys alone, the sizes were off by these amounts: static permittivity −31 to +145% (8 values).", "For ZrO2 and its alloys alone, the sizes were off by these amounts: static permittivity −11 to +27% (6 values); optical permittivity +9% (1 value).", "Laboratories differ by up to about half on these permittivities. Stiffnesses, piezoelectric constants, strained films and uncompensated vacancies weren't checked against measurements.", "Against denser k-meshes, in one or two doped cells, the semilocal permittivities, stiffnesses and e33 moved by 0.2% at most, and the shears' e by under 2%, but the one k-point splits tetragonal HfO2's two equal principal values by up to 6%.", "In 16 polar cells VASP, along our DFT code's patterns of shifts, differed on average by 2.9% in the ions' part of ε33, 3.7% in e33 and 0.6% in C33.", "In 3 doped hafnias, the standard deviation between two or three quasi-random arrangements was 0 to 2% in the monoclinic phase's mean static permittivity, 1 to 5% in the polar one's, 18 to 39% in the tetragonal one's and 7 to 43% in e33.", "In 5 doped zirconias, the standard deviation between two or three quasi-random arrangements was 0 to 1% in the monoclinic phase's mean static permittivity, 1 to 10% in the polar one's, 2 to 7% in the tetragonal one's and 3 to 32% in e33."], "doubts": ["Some of these results are doubtful; see the notes after them."], "phases": {"polar orthorhombic (Pca2₁)": {"mean_static_permittivity": {"r²SCAN+rVV10": 24.1, "r²SCAN": 25.1, "PBEsol": 25.6, "LDA": 23.9, "HSE06": 24.5}, "static_permittivity_11_22_33": {"r²SCAN+rVV10": [21.7, 25.4, 25.4], "r²SCAN": [22.7, 26.3, 26.4], "PBEsol": [23.3, 27.3, 26.3], "LDA": [21.3, 25.6, 24.8], "HSE06": [22.3, 25.1, 26.0]}, "mean_optical_permittivity": {"r²SCAN+rVV10": 5.03, "r²SCAN": 5.0, "PBEsol": 5.49, "LDA": 5.51, "HSE06": 4.66}, "e33_C_per_m2": {"r²SCAN+rVV10": -1.09, "r²SCAN": -0.9, "PBEsol": -0.99, "LDA": -1.22, "HSE06": -0.78}, "e31_C_per_m2": {"r²SCAN+rVV10": -0.94, "r²SCAN": -1.05, "PBEsol": -0.85, "LDA": -0.71, "HSE06": -0.88}, "e32_C_per_m2": {"r²SCAN+rVV10": -1.26, "r²SCAN": -1.2, "PBEsol": -1.15, "LDA": -1.18, "HSE06": -1.06}, "e15_C_per_m2": {"r²SCAN+rVV10": 0.01, "r²SCAN": 0.03, "PBEsol": 0.05, "LDA": 0.03, "HSE06": 0.13}, "e24_C_per_m2": {"r²SCAN+rVV10": 0.75, "r²SCAN": 0.77, "PBEsol": 0.8, "LDA": 0.8, "HSE06": 0.71}, "d33_pm_per_V": {"r²SCAN+rVV10": -1.8, "r²SCAN": -1.2, "PBEsol": -1.7, "LDA": -2.5, "HSE06": -1.0}, "d31_pm_per_V": {"r²SCAN+rVV10": -1.2, "r²SCAN": -2.0, "PBEsol": -1.1, "LDA": -0.1, "HSE06": -1.6}, "d32_pm_per_V": {"r²SCAN+rVV10": -2.2, "r²SCAN": -2.1, "PBEsol": -2.1, "LDA": -2.1, "HSE06": -1.8}, "d15_pm_per_V": {"r²SCAN+rVV10": 0.2, "r²SCAN": 0.6, "PBEsol": 0.8, "LDA": 0.4, "HSE06": 2.3}, "d24_pm_per_V": {"r²SCAN+rVV10": 8.9, "r²SCAN": 9.4, "PBEsol": 10.3, "LDA": 9.7, "HSE06": 8.6}, "d33f_pm_per_V": {"r²SCAN+rVV10": -2.92, "r²SCAN": -2.42, "PBEsol": -2.78, "LDA": -3.3, "HSE06": -2.01}, "C11_C22_C33_GPa": {"r²SCAN+rVV10": [360, 386, 382], "r²SCAN": [338, 384, 381], "PBEsol": [347, 370, 365], "LDA": [387, 391, 383], "HSE06": [328, 391, 388]}, "C23_C13_C12_GPa": {"r²SCAN+rVV10": [132, 118, 146], "r²SCAN": [129, 109, 136], "PBEsol": [128, 115, 142], "LDA": [139, 134, 161], "HSE06": [128, 102, 131]}, "C44_C55_C66_GPa": {"r²SCAN+rVV10": [85, 81, 118], "r²SCAN": [82, 75, 113], "PBEsol": [78, 76, 112], "LDA": [83, 85, 120], "HSE06": [84, 72, 113]}, "Hill_bulk_and_shear_moduli_GPa": {"r²SCAN+rVV10": [212, 104], "r²SCAN": [204, 100], "PBEsol": [205, 98], "LDA": [225, 104], "HSE06": [201, 100]}, "gap_eV": {"r²SCAN+rVV10": 1.67, "r²SCAN": 1.66, "PBEsol": 1.33, "LDA": 1.26, "HSE06": 2.3}, "lattice_constants_A": {"r²SCAN+rVV10": [5.243, 5.052, 5.09], "r²SCAN": [5.259, 5.064, 5.104], "PBEsol": [5.233, 5.047, 5.083], "LDA": [5.186, 5.009, 5.041], "HSE06": [5.251, 5.058, 5.098]}, "what_explains_them_in_r²SCAN+rVV10": {"volume_per_cation_site_A3": 33.71, "density_g_per_cm3": 8.03, "by_element": {"Sr": {"coordination": 6.5, "bond_A": 2.435, "bader_charge_e": 1.59, "mean_born_charge_e": 2.63, "shift_against_O_pm_per_MV_per_cm": 0.71, "shift_against_O_pm_per_percent_of_strain": -1.52}, "Hf": {"coordination": 6.7, "bond_A": 2.127, "bader_charge_e": 2.73, "mean_born_charge_e": 5.27, "shift_against_O_pm_per_MV_per_cm": 0.83, "shift_against_O_pm_per_percent_of_strain": -0.91}, "Zr": {"coordination": 6.4, "bond_A": 2.142, "bader_charge_e": 2.61, "mean_born_charge_e": 5.16, "shift_against_O_pm_per_MV_per_cm": 0.9, "shift_against_O_pm_per_percent_of_strain": -0.84}, "O": {"coordination": 3.4, "bond_A": 2.137, "bader_charge_e": -1.36, "mean_born_charge_e": -2.65}}, "largest_shear_stress_that_the_held_shape_leaves_GPa": 0.6, "anions'_mean_polar_shift_A": 0.271, "vacancies'_and_guest_anions'_sites": [{"what": "anion vacancy", "bonded_sites": ["Zr", "Zr", "Zr", "Zr"], "nearest_dopant_A": 4.0, "nearest_vacancy_A": 2.8}, {"what": "anion vacancy", "bonded_sites": ["Hf", "Sr", "Zr"], "nearest_dopant_A": 2.0, "nearest_vacancy_A": 2.8}], "effective_polar_frequency_per_cm": 296, "ions'_part_of_the_permittivity_33": {"linear": 20.4, "between fields of ±1 MV/cm": 20.4}, "with_the_ions_clamped": {"e33_C_per_m2": 0.6, "C33_GPa": 427}, "ions'_part_of_e33_C_per_m2": {"linear": -1.68, "between strains of ±0.5%": -1.68}}}, "tetragonal (P4₂/nmc)": {"mean_static_permittivity": {"r²SCAN+rVV10": 31.9, "r²SCAN": 34.5, "PBEsol": 33.6, "LDA": 32.9, "HSE06": 35.2}, "static_permittivity's_principal_values": {"r²SCAN+rVV10": [24.1, 32.2, 39.6], "r²SCAN": [23.9, 34.1, 45.6], "PBEsol": [26.1, 33.6, 41.1], "LDA": [25.9, 32.1, 40.7], "HSE06": [23.0, 34.4, 48.1]}, "mean_optical_permittivity": {"r²SCAN+rVV10": 5.09, "r²SCAN": 5.06, "PBEsol": 5.58, "LDA": 5.65, "HSE06": 4.7}, "Hill_bulk_and_shear_moduli_GPa": {"r²SCAN+rVV10": [205, 80]}, "gap_eV": {"r²SCAN+rVV10": 1.56, "r²SCAN": 1.58, "PBEsol": 1.23, "LDA": 1.06, "HSE06": 2.29}, "lattice_constants_A": {"r²SCAN+rVV10": [5.16, 5.093, 5.097], "r²SCAN": [5.182, 5.105, 5.108], "PBEsol": [5.15, 5.087, 5.09], "LDA": [5.093, 5.045, 5.051], "HSE06": [5.175, 5.096, 5.098]}, "share_of_Hf_and_Zr_with_eight_bonds_of_those_that_vacancies_allow": {"r²SCAN+rVV10": 0.39, "r²SCAN": 0.34, "PBEsol": 0.34, "LDA": 0.52, "HSE06": 0.39}, "what_explains_them_in_r²SCAN+rVV10": {"volume_per_cation_site_A3": 33.49, "density_g_per_cm3": 8.083, "by_element": {"Sr": {"coordination": 7.7, "bond_A": 2.52, "bader_charge_e": 1.6, "mean_born_charge_e": 2.6, "shift_against_O_pm_per_MV_per_cm": 2.03}, "Hf": {"coordination": 6.6, "bond_A": 2.131, "bader_charge_e": 2.73, "mean_born_charge_e": 5.3, "shift_against_O_pm_per_MV_per_cm": 1.65}, "Zr": {"coordination": 6.6, "bond_A": 2.153, "bader_charge_e": 2.62, "mean_born_charge_e": 5.23, "shift_against_O_pm_per_MV_per_cm": 2.17}, "O": {"coordination": 3.4, "bond_A": 2.146, "bader_charge_e": -1.36, "mean_born_charge_e": -2.67}}, "largest_shear_stress_that_the_held_shape_leaves_GPa": 1.1, "anions'_mean_tetragonal_shift_along_a_b_c_A": [0.23, 0.01, 0.08], "vacancies'_and_guest_anions'_sites": [{"what": "anion vacancy", "bonded_sites": ["Zr", "Zr", "Zr", "Zr"], "nearest_dopant_A": 4.2, "nearest_vacancy_A": 3.3}, {"what": "anion vacancy", "bonded_sites": ["Hf", "Hf", "Sr", "Zr"], "nearest_dopant_A": 2.1, "nearest_vacancy_A": 3.3}], "effective_polar_frequency_per_cm": 251, "ions'_part_of_the_permittivity_33": {"linear": 33.6, "between fields of ±1 MV/cm": 47.4}}}, "monoclinic (P2₁/c)": {"mean_static_permittivity": {"r²SCAN+rVV10": 18.7, "r²SCAN": 19.1, "PBEsol": 19.7, "LDA": 18.7, "HSE06": 18.4}, "static_permittivity's_principal_values": {"r²SCAN+rVV10": [15.3, 19.7, 21.1], "r²SCAN": [15.8, 20.1, 21.5], "PBEsol": [16.1, 20.7, 22.4], "LDA": [15.2, 19.6, 21.4], "HSE06": [15.5, 19.1, 20.5]}, "mean_optical_permittivity": {"r²SCAN+rVV10": 4.9, "r²SCAN": 4.86, "PBEsol": 5.35, "LDA": 5.4, "HSE06": 4.5}, "Hill_bulk_and_shear_moduli_GPa": {"r²SCAN+rVV10": [168, 92]}, "gap_eV": {"r²SCAN+rVV10": 1.28, "r²SCAN": 1.33, "PBEsol": 0.97, "LDA": 0.85, "HSE06": 1.98}, "lattice_constants_A": {"r²SCAN+rVV10": [5.274, 5.113, 5.219], "r²SCAN": [5.311, 5.138, 5.216], "PBEsol": [5.282, 5.116, 5.206], "LDA": [5.225, 5.069, 5.173], "HSE06": [5.313, 5.144, 5.199]}, "what_explains_them_in_r²SCAN+rVV10": {"angles_deg": [90.0, 90.0, 98.9], "volume_per_cation_site_A3": 34.75, "density_g_per_cm3": 7.789, "by_element": {"Sr": {"coordination": 5.2, "bond_A": 2.451, "bader_charge_e": 1.53, "mean_born_charge_e": 2.37, "shift_against_O_pm_per_MV_per_cm": 0.63}, "Hf": {"coordination": 6.6, "bond_A": 2.124, "bader_charge_e": 2.68, "mean_born_charge_e": 5.14, "shift_against_O_pm_per_MV_per_cm": 0.54}, "Zr": {"coordination": 6.5, "bond_A": 2.138, "bader_charge_e": 2.64, "mean_born_charge_e": 5.18, "shift_against_O_pm_per_MV_per_cm": 0.56}, "O": {"coordination": 3.4, "bond_A": 2.133, "bader_charge_e": -1.35, "mean_born_charge_e": -2.62}}, "largest_shear_stress_that_the_held_shape_leaves_GPa": 0.3, "vacancies'_and_guest_anions'_sites": [{"what": "anion vacancy", "bonded_sites": ["Hf", "Sr", "Zr", "Zr"], "nearest_dopant_A": 2.2, "nearest_vacancy_A": 3.0}, {"what": "anion vacancy", "bonded_sites": ["Hf", "Sr", "Zr"], "nearest_dopant_A": 2.1, "nearest_vacancy_A": 3.0}], "effective_polar_frequency_per_cm": 344, "ions'_part_of_the_permittivity_33": {"linear": 14.8, "between fields of ±1 MV/cm": 14.8}}}}, "changes": {"from": "Hf0.5Zr0.5O2 with Sr on 3.12% of the cation sites and compensating vacancies on 1.56% of the O sites, stress-free", "the polar phase's mean static permittivity": {"r²SCAN+rVV10": 1.0, "r²SCAN": 1.2, "PBEsol": 1.1, "LDA": 0.9, "HSE06": 1.5, "methods_agree_on_the_sign": "yes"}, "the polar phase's e33, in C/m²": {"r²SCAN+rVV10": 0.4, "r²SCAN": 0.42, "PBEsol": 0.4, "LDA": 0.38, "HSE06": 0.49, "methods_agree_on_the_sign": "yes"}, "the polar phase's d33 with its plane clamped, in pm/V": {"r²SCAN+rVV10": 1.1, "r²SCAN": 1.11, "PBEsol": 1.1, "LDA": 1.03, "HSE06": 1.27, "methods_agree_on_the_sign": "yes"}, "the tetragonal phase's mean static permittivity": {"r²SCAN+rVV10": -5.5, "r²SCAN": 1.8, "PBEsol": -32.6, "LDA": -17.5, "HSE06": 3.7, "methods_agree_on_the_sign": "no", "note": "In at least one method the other case's tetragonal cell is far from its pure phase."}, "the monoclinic phase's mean static permittivity": {"r²SCAN+rVV10": 0.1, "r²SCAN": 0.0, "PBEsol": 0.1, "LDA": 0.2, "HSE06": 0.1, "methods_agree_on_the_sign": "too close to tell"}}, "r²SCAN+rVV10_structure_of_the_polar_phase": {"cell_A": [[10.487, 0.0, 0.0], [0.0, 10.104, 0.0], [0.0, 0.0, 10.18]], "fractional_positions": {"Sr": "0.0020 0.0119 0.9991", "Hf": "0.9818 0.9880 0.5061; 0.0148 0.7594 0.2509; 0.9829 0.4947 0.4987; 0.0160 0.2606 0.7427; 0.7328 0.7569 0.5017; 0.7293 0.2560 0.5005; 0.5174 0.7567 0.7507; 0.5166 0.7594 0.2512; 0.4877 0.4955 0.9986; 0.4822 0.4909 0.4986; 0.5169 0.2596 0.7487; 0.2634 0.9872 0.2540; 0.2357 0.7551 0.0001; 0.2317 0.7583 0.5013; 0.2520 0.2599 0.9850", "Zr": "0.0141 0.7566 0.7539; 0.9874 0.4844 0.0018; 0.9955 0.2603 0.2575; 0.7656 0.9898 0.7483; 0.7689 0.9905 0.2572; 0.7399 0.7618 0.0026; 0.7664 0.4916 0.7519; 0.7646 0.4966 0.2471; 0.7304 0.2584 0.0004; 0.4840 0.9886 0.0006; 0.4826 0.9893 0.5022; 0.5138 0.2575 0.2518; 0.2637 0.9851 0.7538; 0.2648 0.4928 0.7441; 0.2633 0.4937 0.2474; 0.2318 0.2527 0.4918", "O": "0.8645 0.8540 0.8722; 0.8809 0.8510 0.6252; 0.8663 0.8541 0.3805; 0.8773 0.8506 0.1332; 0.9334 0.5854 0.8195; 0.8159 0.5886 0.5698; 0.9305 0.5938 0.3261; 0.8176 0.5847 0.0660; 0.8701 0.3492 0.8809; 0.8824 0.3545 0.6217; 0.8588 0.3548 0.3701; 0.9237 0.0968 0.7926; 0.8099 0.0849 0.5606; 0.9350 0.0846 0.3303; 0.8410 0.1393 0.1101; 0.6145 0.8929 0.8762; 0.6307 0.8902 0.6249; 0.6148 0.8938 0.3761; 0.6355 0.8988 0.1253; 0.6827 0.6588 0.8194; 0.5657 0.6567 0.5703; 0.6819 0.6636 0.3214; 0.5683 0.6593 0.0740; 0.6164 0.3961 0.8740; 0.6327 0.3919 0.6252; 0.6120 0.3935 0.3760; 0.6366 0.3921 0.1251; 0.6762 0.1558 0.8267; 0.5651 0.1567 0.5760; 0.6764 0.1571 0.3272; 0.5646 0.1562 0.0742; 0.3705 0.8520 0.8764; 0.3813 0.8533 0.6273; 0.3658 0.8522 0.3764; 0.3871 0.8556 0.1257; 0.4338 0.5911 0.8218; 0.3176 0.5908 0.5678; 0.4305 0.5893 0.3167; 0.3165 0.5837 0.0680; 0.3726 0.3587 0.8678; 0.3852 0.3532 0.6196; 0.3611 0.3580 0.3694; 0.3859 0.3552 0.1187; 0.4225 0.0980 0.8281; 0.3134 0.0886 0.5725; 0.4270 0.0912 0.3238; 0.2984 0.0870 0.0719; 0.1287 0.8787 0.8706; 0.1307 0.8929 0.6251; 0.1147 0.8922 0.3787; 0.1438 0.8765 0.1345; 0.1822 0.6508 0.8255; 0.0684 0.6558 0.5740; 0.1824 0.6561 0.3273; 0.0741 0.6432 0.0838; 0.1241 0.3908 0.8678; 0.1340 0.3918 0.6164; 0.1086 0.3955 0.3659; 0.1173 0.3409 0.1086; 0.1674 0.1475 0.8376; 0.0663 0.1589 0.5684; 0.1745 0.1554 0.3131"}}, "notes_on_the_results": {"doubts": ["In every method the tetragonal cell has distorted with the cell's own period, and only 34 to 52% of the Hf and Zr that could have eight bonds keep them. That can halve its permittivity.", "The tetragonal phase's ions don't respond linearly to fields of ±1 MV/cm in r²SCAN+rVV10, so its linear values may hold only for much smaller ones."]}, "run_times": ["one phase's search with PET-MAD, and its r²SCAN+rVV10 relaxations in our DFT code, 3 runs (95 atoms): 459 to 1,059 s each on 4 vCPUs (AMD EPYC).", "one phase's search with PET-MAD, and its r²SCAN+rVV10 relaxations in our DFT code, 3 runs (95 atoms): 551 to 1,806 s each on 8 vCPUs (AMD EPYC).", "r²SCAN+rVV10 single points in our DFT code with a vacancy on each distinct site, and relaxations with steps from PET-MAD, 3 runs (94 atoms): 2,265 to 3,451 s each on 8 vCPUs (AMD EPYC, Intel Xeon).", "r²SCAN+rVV10 relaxations and responses to fields and strains, for 3 phases, in our DFT code (94 atoms): 5,027 s on 16 vCPUs (Intel Xeon 6975P-C).", "the phases relaxed again in r²SCAN, in our DFT code, with steps from PET-MAD (94 atoms): 664 s on 8 vCPUs (Intel Xeon).", "r²SCAN relaxations and responses to fields and strains, for 3 phases, in our DFT code (94 atoms): 3,324 s on 16 vCPUs (Intel Xeon).", "the phases relaxed again in PBEsol, in our DFT code, with steps from PET-MAD (94 atoms): 238 s on 8 vCPUs (Intel Xeon).", "PBEsol relaxations and responses to fields and strains, for 3 phases, in our DFT code (94 atoms): 1,897 s on 16 vCPUs (AMD EPYC).", "the phases relaxed again in LDA, in our DFT code, with steps from PET-MAD (94 atoms): 468 s on 8 vCPUs (Intel Xeon).", "LDA relaxations and responses to fields and strains, for 3 phases, in our DFT code (94 atoms): 1,077 s on 16 vCPUs (AMD EPYC).", "HSE06 relaxations and responses to fields and strains, for 3 phases, in our DFT code (94 atoms): 554 s on one H100."]}